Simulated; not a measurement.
{"formula": "Sc2FeRh", "space_group": "P4/mmm", "property": "magnetic moments under pressure", "method": {"name": "r²SCAN, from cells of slightly less and more volume with the shape and atoms relaxed, at 0 K", "program": "dft", "known_error": "In our tests of r²SCAN on three strongly magnetic metals, the net moment's fall with pressure was within 12% of the measured one in two of them, but three times too small in YFe₂, and in 29 crystals whose d ln m/d ln V was 1 or more, another meta-GGA found no magnetic order in half, and typically differed by a factor of two in the rest."}, "notes": ["The remaining notes are on the crystal's structure and ground state.", "r²SCAN puts the magnetic metals Cr, Fe and Co too low in energy beside many of their compounds, so one that has been made can seem unstable, most of all where that element is among its competing phases.", "r²SCAN can give a metal moments that are too large, or that the real one lacks, and can choose the wrong order."], "caution": "Some of these results are doubtful; see the notes after them.", "values": {"log_moment_slope_with_log_volume": 1.06, "hydrostatic_bulk_modulus_GPa": 100}, "structure": {"cell": {"a": 3.165, "c": 6.682}, "sites": [["Sc", "2g", 0, 0, 0.2552], ["Fe", "1c", 0.5, 0.5, 0], ["Rh", "1d", 0.5, 0.5, 0.5]], "relaxed_in": "r²SCAN", "starting_structure": "a calculated one from the Alexandria database"}, "ground_state": {"method": "r²SCAN", "program": "dft", "energy_above_hull_meV_per_atom": 123, "magnetic_order": "ferromagnetic"}, "notes_on_the_results": {"notes": ["With 2% less and more volume (steps of 0.02 in ln V), and the shape and atoms relaxed, in the same magnetic order, the pressure changes by +2.09 and −1.92 GPa, which is a bulk modulus of 100 GPa. Each 1% of volume changes a by 0.27% and c by 0.46%.", "The integral of the spin density's size, which is 0.97 μB per atom, changes by −2.18% when squeezed and by +2.05% when stretched, so d ln m/d ln V is 1.06. The net moment changes by −0.062 and +0.064 μB per formula unit.", "Its elastic constants didn't settle whether the structure is mechanically stable, and these results are for it with its symmetry kept."]}, "run_times": {"this_property": ["r²SCAN relaxation in a fixed cell, 5 runs (4 atoms, 3,150 k-points, spin-polarised): from 10 s to 25 s (both of those: 3 steps) on 16 vCPUs, summing to 81 s."]}}